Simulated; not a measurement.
{"formula": "C4H4BrKN2O3", "space_group": "P2_1/c", "property": "spin–orbit splittings at the band edges", "method": {"name": "r²SCAN with spin–orbit coupling", "program": "dft", "known_error": "In our tests on 11 semiconductors with no atom heavier than tellurium, r²SCAN's split-off energies were typically 5% under the measured ones (in Carrier and Wei, arXiv:cond-mat/0403409), while its gaps are usually too narrow, and its spin splittings have had only one test against measurement (Sakano et al., arXiv:1205.3005)."}, "notes": ["The bands, and so the gap, were made self-consistent with spin–orbit coupling, with no atom moved.", "The crystal has an inversion, which with time reversal keeps every level twofold, so no band's spins are split.", "Coordinates of k are in the reciprocal axes of the conventional cell.", "The remaining notes are on the crystal's structure and ground state.", "The gap in r²SCAN+rVV10 is typically 20 to 30% too narrow, by our tests."], "values": {"r²SCAN_gap_without_the_coupling_eV": 3.62, "r²SCAN_gap_with_the_coupling_eV": 3.53, "valence_top_at": "near k = (0.25, 0, 0.21)", "conduction_bottom_at": "Γ", "valence_spin_splitting_meV": 0, "valence_spin_splitting_coefficient_α_eV_Å": 0, "conduction_spin_splitting_meV": 0, "conduction_spin_splitting_coefficient_α_eV_Å": 0}, "structure": {"cell": {"a": 7.977, "b": 7.083, "c": 14.429, "beta": 115.18}, "sites": [["K", "4e", 0.0006, 0.0531, 0.3039], ["C", "4e", 0.1815, 0.6193, 0.511], ["C", "4e", 0.2644, 0.6162, 0.6254], ["C", "4e", 0.2968, 0.7024, 0.4632], ["C", "4e", 0.4329, 0.1789, 0.8726], ["O", "4e", 0.1714, 0.5969, 0.6734], ["O", "4e", 0.2327, 0.7477, 0.3729], ["O", "4e", 0.2647, 0.1917, 0.8248], ["N", "4e", 0.4547, 0.6286, 0.6738], ["N", "4e", 0.4825, 0.7159, 0.5241], ["H", "4e", 0.0471, 0.6901, 0.4806], ["H", "4e", 0.1563, 0.0288, 0.9855], ["H", "4e", 0.4342, 0.2717, 0.0079], ["H", "4e", 0.4796, 0.1177, 0.7476], ["Br", "4e", 0.2532, 0.0999, 0.5747]], "relaxed_in": "r²SCAN+rVV10", "starting_structure": "a measured one from the Crystallography Open Database"}, "ground_state": {"method": "r²SCAN+rVV10", "program": "dft", "energy_above_hull_meV_per_atom": 87, "magnetic_order": "none"}, "notes_on_the_results": {"notes": ["Without the coupling, neither edge is a threefold level that lies clear of the other bands, so no split-off energy is given."]}, "run_times": {"this_property": ["r²SCAN single point, 2 runs (60 atoms): 10 s (18 k-points) and 20 s (60 k-points) on 16 vCPUs (AMD EPYC).", "r²SCAN single point with band energies, 2 runs (60 atoms, 18 k-points): 23 s (bands at 39 k-points) and 34 s (bands at 67 k-points) on 16 vCPUs (AMD EPYC).", "r²SCAN+SOC single point with band energies (60 atoms, 18 k-points, with a search for the band edges over many further k-points): 46 s on 16 vCPUs (AMD EPYC).", "Together these used 35 vCPU-minutes."]}}